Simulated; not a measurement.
{"formula": "FeNi", "space_group": "C2/m", "property": "magnetocrystalline anisotropy and orbital moments", "method": {"name": "r²SCAN with spin–orbit coupling, in the projected form, by second variation, summed by tetrahedra", "program": "dft", "known_error": "On 20 ferromagnetic metals in our tests, given their measured structures and orders, it had the measured easy direction for 16 and the anisotropy constant within a factor of two for 10, but another order can reverse its sign. r²SCAN has no unique form for spins that can tilt. On 60 random magnets with small cells, in the DFT code but with smearing, older PAW data and coarser k-meshes, the spin–orbit part in its multicollinear form, which we trust less, differed from the projected form's by a median of 21%, and had the other sign for 6. In the projected form, second variation came within 10% of self-consistent runs for 56 of the 58 of those that had both."}, "notes": ["The anisotropy field is 2K/M, the magnetic hardness is √(K/μ₀M²), and the bound on the energy product is for a coercivity as large as that field.", "The anisotropy is for 0 K, and includes the dipolar energy. We haven't tested the orbital moments against measurements.", "The remaining notes are on the crystal's structure and ground state.", "r²SCAN puts the magnetic metals Cr, Fe and Co too low in energy beside many of their compounds, so one that has been made can seem unstable, most of all where that element is among its competing phases.", "r²SCAN can give a metal moments that are too large, or that the real one lacks, and can choose the wrong order."], "caution": "Some of these results are doubtful; see the notes after them.", "values": {"anisotropy_constant_MJ_per_m3": 0.28, "anisotropy_energy_meV_per_magnetic_atom": 0.02, "easy_axis": "b", "hard_axis": "[0.15 0 1]", "direction_is_clear_of_the_k_point_error": true, "anisotropy_field_T": 0.38, "magnetic_hardness_parameter": 0.32, "bound_on_the_energy_product_kJ_per_m3": 444, "spin_magnetisation_T": 1.84, "orbital_moments_μB": {"spins along b": {"Fe": 0.053, "Ni": 0.051}, "spins along [1 0 0.36]": {"Fe": 0.055, "Ni": 0.048}}}, "measured": ["Measured on FeNi (L1_0, P4/mmm): magnetic anisotropy constant 1.3 MJ/m³ (298 K).", "Measured on Ni50Fe50 (Fm-3m): saturation magnetisation 1.6 T (nominal composition, typical value).", "Measured on Fe50Ni50 (Fm-3m): saturation magnetisation 1.6 T (300 K, saturation flux density, quasi-static).", "Measured on Ni50Fe50 (fcc, Fm-3m): saturation magnetisation 1.6 T."], "structure": {"cell": {"a": 9.332, "b": 2.499, "c": 4.335, "beta": 117.24}, "sites": [["Fe", "4i", 0.1199, 0, 0.2841], ["Ni", "4i", 0.3715, 0, 0.2109]], "relaxed_in": "r²SCAN", "starting_structure": "a calculated one from the Alexandria database"}, "ground_state": {"method": "r²SCAN", "program": "dft", "energy_above_hull_meV_per_atom": 80, "magnetic_order": "ferromagnetic"}, "notes_on_the_results": {"notes": ["Spin–orbit coupling is added to the collinear state by second variation. In r²SCAN the spin moments within atomic spheres are Fe 2.94, Ni 0.78 μB. The magnetic atoms are taken to be those of Fe and Ni.", "The easiest direction is b. Spins along [1 0 0.36] cost 0.0197 meV per magnetic atom more, and along [0.15 0 1], the hardest, 0.0445. The barrier between the first two is K = 0.280 MJ/m³, to within about 0.023 from the k-points and how they are summed.", "In meV per magnetic atom, the energy along [1 0 0.36] less that along b is made of +0.0101 from spin–orbit coupling in second variation with smearing, −0.0022 from removing the smearing and +0.0118 from the dipolar fields between the atoms (without a sample's shape). Half the change in each element's spin–orbit energy is Fe −0.0163, Ni +0.0266. That splits what two elements cause together equally between them, and would add up to the first part if second order were exact.", "Orbital moments are means over a site's atoms, projected on orthogonalised (Löwdin) atomic orbitals, in second variation, and positive where parallel to the atom's spin.", "The elements' parts nearly cancel, so second variation may be far off a self-consistent result.", "The dipolar part is summed over the spin density of the run without spin–orbit coupling. It leaves out each atom's field on itself, taking an atom to be all the points that lie nearest to it. With touching spheres as the atoms, it would be +0.0116 meV per magnetic atom, in place of +0.0118.", "In its projected form, r²SCAN sees the spin density only along the direction that is being tested, so a tilt of the spins away from that direction has no exchange field.", "The finest k-mesh has 7,776 points. The directions' energies are summed on it by tetrahedra, which have no smearing but converge more slowly with the k-mesh. The density, the spin and orbital moments and the elements' shares have a Gaussian smearing of 0.1 eV. The PAW data and the cutoff, of 561 eV, are the defaults of the DFT code.", "The remaining notes are on the crystal's structure and ground state.", "The crystal lies 80 meV per atom above another structure of this formula, a measured one (COD 9010017) in space group P4/mmm."]}, "run_times": {"this_property": ["r²SCAN single point (4 atoms, 972 k-points, spin-polarised): 37 s on 4 vCPUs (Intel Xeon).", "NumPy and SciPy, dipolar sum over the spin density: 2 s on 4 vCPUs (Intel Xeon).", "r²SCAN single point with force-theorem magnetic anisotropy, continued from the converged state (4 atoms, 972 k-points, 7,776-point k-mesh for the non-self-consistent bands, spin-polarised): 6.4 min on 4 vCPUs (Intel Xeon).", "Together these used 28 vCPU-minutes."]}}